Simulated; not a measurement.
{"formula": "PbSbO2Cl", "space_group": "Cmcm", "property": "refractive index and optical absorption", "method": {"name": "r²SCAN by independent particles, moved to HSE06's gap, without excitons, local fields, phonons or spin–orbit coupling", "program": "dft", "known_error": "In our tests on 54 crystals with direct gaps over 1.2 eV, it missed the refractive index measured below the gap by 3% on average, while Abbe numbers were about a quarter too high, and absorption near the edge was often only half the measured."}, "notes": ["If p, d or f levels of Pb and Sb form a band edge, spin–orbit coupling mixes them, which can shrink the spread between polarisations.", "The onsets share the error of HSE06's gap. In our tests on ten halides of Tl or Pb, HSE06 without spin–orbit coupling missed the measured gap by 0.3 eV on average, either way.", "In our tests on five halides of Tl or Pb, HSE06's gap with the coupling was 0.4 to 1.0 eV narrower than the measured one.", "The remaining notes are on the crystal's structure and ground state.", "The gap in r²SCAN is typically 20 to 30% too narrow, by our tests.", "With spin–orbit coupling a gap in r²SCAN is usually too narrow, so it needn't be nearer the real one than the gap without."], "caution": "Some of these results are doubtful; see the notes after them.", "structure": {"cell": {"a": 5.632, "b": 12.356, "c": 5.457}, "sites": [["Pb", "4c", 0, 0.1178, 0.25], ["Sb", "4c", 0, 0.4215, 0.25], ["O", "8e", 0.2741, 0, 0], ["Cl", "4c", 0, 0.7569, 0.25]], "relaxed_in": "r²SCAN", "starting_structure": "a measured one from the Crystallography Open Database"}, "values": {"refractive_index_at_long_wavelengths": 2.26, "electronic_permittivity": 5.11, "refractive_index_at_589_nm": 2.35, "refractive_index_at_589_nm_by_polarisation": {"along a": 2.36, "along b": 2.31, "along c": 2.39}, "birefringence_at_long_wavelengths": 0.091, "birefringence_at_589_nm": 0.078, "abbe_number": 17, "onset_of_direct_absorption_at_1_per_μm_eV": 2.92, "onset_above_band_gap_eV": 0.08, "onset_of_direct_absorption_at_10_per_μm_eV": 4.61, "direct_absorption_at_589_nm_per_μm": 0, "efficiency_of_an_ideal_solar_cell_0.5_μm_thick_by_direct_absorption_percent": 5.0}, "measured": ["Measured: refractive index 2.35 (nadorite, at 589 nm).", "Measured: refractive index 2.35 (nadorite, single crystal, at 671 nm, lithium light)."], "ground_state": {"method": "r²SCAN", "program": "dft", "energy_above_hull_meV_per_atom": 0, "magnetic_order": "none"}, "notes_on_the_results": {"notes": ["Every transition is moved up by 0.48 eV, which makes the least direct gap 2.84 eV, as in HSE06. That is also its band gap.", "The transition across r²SCAN's least direct gap, at Γ, is allowed: its Kane energy 2|p|²/m is 1.62 eV, as a mean over polarisations (0.00 along a, 4.8 along b and 0.00 along c).", "Some polarisation reaches 1 per μm at 2.85 eV, and at 4.29 eV all of them do, a spread of 1.44 eV. By axis, it is first reached at 4.29 eV along a, 2.85 eV along b and 4.14 eV along c.", "Up to 10 eV, the mean ε₂, smoothed, has a peak of 11 at 6.3 eV.", "Sunlight (AM1.5G) offers 2.8 mA/cm² above the band gap of 2.84 eV, of which a film 500 nm thick on a mirror, with no reflection at its front, absorbs 2.2. With only the radiative loss of a perfect absorber with that gap, a film's efficiency would be 5.0%.", "Spin–orbit coupling, which is left out, narrows the least direct gap by 0.16 eV, and may move the onsets by as much. The Abbe number would be lower, with the edge so near to blue light."]}, "run_times": {"this_property": ["HSE06 single point with band energies (10 atoms, 48 k-points, bands at 2 k-points): 19 s on 16 vCPUs (AMD EPYC).", "r²SCAN single point with independent-particle optics, 2 runs (10 atoms, 96 k-points): 12 s (1 k-point for the optics, 17 empty bands) and 2.6 min (38 empty bands) on 4 vCPUs (AMD EPYC).", "Together these used 16 vCPU-minutes."]}}